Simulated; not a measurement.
{"formula": "Ti4CuGa3", "space_group": "P4/mmm", "property": "magnetic moments under pressure", "method": {"name": "r²SCAN, from cells of slightly less and more volume with the shape and atoms relaxed, at 0 K", "program": "dft", "known_error": "In our tests of r²SCAN on three strongly magnetic metals, the net moment's fall with pressure was within 12% of the measured one in two of them, but three times too small in YFe₂, and in 29 crystals whose d ln m/d ln V was 1 or more, another meta-GGA found no magnetic order in half, and typically differed by a factor of two in the rest."}, "notes": ["The remaining notes are on the crystal's structure and ground state.", "r²SCAN can give a metal moments that are too large, or that the real one lacks, and can choose the wrong order."], "caution": "The crystal's structure or ground state is in some doubt; see the notes after the results.", "values": {"log_moment_slope_with_log_volume": 1.3, "hydrostatic_bulk_modulus_GPa": 128}, "structure": {"cell": {"a": 2.792, "c": 15.546}, "sites": [["Ti", "2g", 0, 0, 0.1179], ["Ti", "2g", 0, 0, 0.3719], ["Cu", "1c", 0.5, 0.5, 0], ["Ga", "1d", 0.5, 0.5, 0.5], ["Ga", "2h", 0.5, 0.5, 0.2454]], "relaxed_in": "r²SCAN", "starting_structure": "a calculated one from the Alexandria database"}, "ground_state": {"method": "r²SCAN", "program": "dft", "energy_above_hull_meV_per_atom": 39, "magnetic_order": "antiferromagnetic"}, "notes_on_the_results": {"notes": ["With 2% less and more volume (steps of 0.02 in ln V), and the shape and atoms relaxed, in the same magnetic order, the pressure changes by +2.67 and −2.45 GPa, which is a bulk modulus of 128 GPa. Each 1% of volume changes a by 0.35% and c by 0.31%.", "The integral of the spin density's size, which is 0.22 μB per atom, changes by −2.56% when squeezed and by +2.64% when stretched, so d ln m/d ln V is 1.30.", "The remaining notes are on the crystal's structure and ground state.", "In its magnetic order, a distortion strains the crystal by up to 0.4% and shifts atoms by up to 0.02 Å, which is averaged out in the structure that is given."]}, "run_times": {"this_property": ["r²SCAN relaxation in a fixed cell, 8 runs (32 atoms, 216 k-points, spin-polarised): from 1.9 min (2 steps) to 6.5 min (4 steps) on 16 vCPUs (AMD EPYC), summing to 30 min."]}}